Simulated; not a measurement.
{"formula": "Cs2CdGe3S8", "space_group": "P2_12_12_1", "property": "the gap and the moments in a hybrid functional", "method": {"name": "a hybrid functional, starting from the crystal as relaxed in r²SCAN+rVV10", "program": "dft", "settings": {"hybrid": "r2SCAN0"}, "run_in": "r²SCAN0", "as_run": ["The DFT code calculated the crystal as relaxed in r²SCAN+rVV10, with no atom moved, in r²SCAN0, which has 25% exact exchange at every range, with the rest of exchange and correlation from r²SCAN."], "in_general": "Bands and any moments are made self-consistent in the hybrid from the ground state's magnetic order, with atoms held and without spin–orbit coupling. The less a crystal screens, the more exact exchange it needs. In our tests against 125 nonmagnetic solids' measured gaps, HSE06 was mostly nearer where PBE0 gave under 5 eV, which averaged 0.5 too wide. PBE0 was nearer above. Beyond 6.5 eV both fell short. The DFT code gives the levels and the moments, and our own scripts find the band edges among them."}, "notes": ["The DFT code calculated the crystal as relaxed in r²SCAN+rVV10, with no atom moved, in r²SCAN0, which has 25% exact exchange at every range, with the rest of exchange and correlation from r²SCAN."], "values": {"band_gap_by_r²SCAN0_in_eV": 4.33}, "structure": {"cell": {"a": 7.422, "b": 12.317, "c": 17.122}, "sites": [["Cs", "4a", 0.2314, 0.1901, 0.3485], ["Cs", "4a", 0.2466, 0.1273, 0.9469], ["Cd", "4a", 0.026, 1, 0.6527], ["Ge", "4a", 0.0258, 0.5291, 0.3455], ["Ge", "4a", 0.2339, 0.5503, 0.6762], ["Ge", "4a", 0.2398, 0.5582, 0.017], ["S", "4a", 0.0025, 0.1216, 0.7713], ["S", "4a", 0.0056, 0.4186, 0.2383], ["S", "4a", 0.0088, 0.1201, 0.5319], ["S", "4a", 0.0095, 0.4094, 0.4477], ["S", "4a", 0.2137, 0.1309, 0.1506], ["S", "4a", 0.2153, 0.3744, 0.6377], ["S", "4a", 0.2317, 0.382, 0.0539], ["S", "4a", 0.2369, 0.3696, 0.8428]], "relaxed_in": "r²SCAN+rVV10", "starting_structure": "a measured one from the Crystallography Open Database"}, "notes_on_the_results": {"notes": ["Band gap (r²SCAN0): 4.33 eV, direct, at Γ. The valence bands are as high at a point near k = (0, 0.22, 0), to within 0.01 eV. r²SCAN+rVV10's own gap is 2.69 eV, and direct, at a point near k = (0, 0.22, 0). Here k is in the reciprocal axes of the conventional cell."]}, "run_times": {"this_calculation": ["r²SCAN0 single point with band energies (56 atoms, 4 k-points, bands at 8 k-points): 8.9 min on 32 vCPUs (AMD EPYC)."]}}